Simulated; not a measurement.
{"formula": "Zn3V2O8", "space_group": "Cmce", "property": "Seebeck coefficient against doping and temperature", "of": {"carriers": "electrons"}, "method": {"name": "Boltzmann equation at a constant relaxation time, on r²SCAN's bands with spin–orbit coupling", "program": "The DFT code and BoltzTraP2 26.3.1", "known_error": "In our only tests with gaps over 1 eV in r²SCAN, on three oxides and TiCoSb, whose gaps reach 2.2 eV, it fell short of all 14 measured coefficients, typically by a third. Our checks add no k-points between the lines that a note describes, so a value can occasionally be off by several times what they show, above all where many bands cross near an edge, as in a supercell."}, "notes": ["Each mass is that of one parabolic band with as many electrons and the same conductivity or Seebeck coefficient.", "The values without an axis are for grains of all orientations side by side.", "While one sign of carrier conducts, the coefficient depends on how the relaxation time changes with energy, and not on its length. The second set of values has scattering in proportion to the density of states, which in doped crystals missed measurements by more, nearly always falling short, and sometimes had the wrong sign.", "Doping only moves the Fermi level in the static crystal's bands, which is crude at 10²¹ per cm³. Phonon drag and polarons are left out, and whether the crystal can be so doped or so heated isn't calculated.", "The remaining notes are on the crystal's structure and ground state.", "In our tests on thirteen oxides of pentavalent V, the gap in r²SCAN was from 13% narrower than the measured one to 30% wider, and more often wider."], "caution": "Some of these results are doubtful; see the notes after them.", "values": {"net_doping_per_cm3": [1e+18, 1e+19, 1e+20, 1e+21], "seebeck_coefficient_microvolt_per_K": {"300 K": [-738, -540, -341, -143], "600 K": [-804, -606, -408, -212], "900 K": [-846, -648, -450, -253]}, "seebeck_coefficient_with_scattering_by_density_of_states_microvolt_per_K": {"300 K": [-717, -518, -319, -115], "600 K": [-772, -574, -375, -177], "900 K": [-817, -618, -420, -223]}, "seebeck_coefficient_by_axis_microvolt_per_K": {"a": {"300 K": [-730, -531, -332, -130], "600 K": [-800, -601, -403, -208], "900 K": [-844, -646, -448, -251]}, "b": {"300 K": [-771, -572, -376, -197], "600 K": [-889, -691, -493, -300], "900 K": [-923, -725, -526, -328]}, "c": {"300 K": [-745, -546, -348, -151], "600 K": [-801, -603, -404, -206], "900 K": [-839, -640, -442, -244]}}, "conductivity_over_relaxation_time_1e18_per_ohm_m_s": {"300 K": [0.0071, 0.071, 0.7, 6.2], "600 K": [0.0045, 0.045, 0.45, 4.1], "900 K": [0.0032, 0.032, 0.32, 3.0]}, "conductivity_over_relaxation_time_by_axis_1e18_per_ohm_m_s": {"a": {"300 K": [0.01, 0.1, 0.99, 8.6], "600 K": [0.006, 0.06, 0.6, 5.4], "900 K": [0.0042, 0.042, 0.42, 3.9]}, "b": {"300 K": [0.00054, 0.0054, 0.053, 0.51], "600 K": [0.00058, 0.0058, 0.058, 0.59], "900 K": [0.00061, 0.0061, 0.061, 0.62]}, "c": {"300 K": [0.011, 0.11, 1.1, 9.7], "600 K": [0.007, 0.07, 0.69, 6.3], "900 K": [0.0048, 0.048, 0.48, 4.5]}}, "fermi_level_above_the_conduction_band_bottom_eV": {"300 K": [-0.17, -0.11, -0.05, 0.02], "600 K": [-0.4, -0.28, -0.16, -0.03], "900 K": [-0.64, -0.46, -0.28, -0.1]}, "conductivity_mass_in_electron_masses": {"300 K": [4.0, 4.0, 4.0, 4.5], "600 K": [6.2, 6.2, 6.3, 6.9], "900 K": [8.8, 8.8, 8.8, 9.4]}, "seebeck_mass_in_electron_masses": {"300 K": [6.7, 6.7, 6.6, 5.7], "600 K": [5.5, 5.5, 5.5, 5.3], "900 K": [5.1, 5.1, 5.1, 5.0]}, "highest_power_factor_over_relaxation_time_1e10_W_per_m_K2_s": {"300 K": 14, "600 K": 18, "900 K": 19}, "doping_at_that_power_factor_per_cm3": {"300 K": 6e+20, "600 K": 1e+21, "900 K": 1e+21}, "seebeck_coefficient_at_that_power_factor_microvolt_per_K": {"300 K": -189, "600 K": -212, "900 K": -253}, "gap_of_these_bands_eV": 3.06}, "structure": {"cell": {"a": 6.052, "b": 11.54, "c": 8.243}, "sites": [["Zn", "4a", 0, 0, 0], ["Zn", "8e", 0.25, 0.1361, 0.25], ["V", "8f", 0, 0.1223, 0.6202], ["O", "8f", 0, 0.0006, 0.7547], ["O", "8f", 0, 0.2501, 0.2277], ["O", "16g", 0.2284, 0.1183, 0.5011]], "relaxed_in": "r²SCAN", "starting_structure": "a calculated one from the Materials Project"}, "ground_state": {"method": "r²SCAN", "program": "dft", "energy_above_hull_meV_per_atom": 0, "magnetic_order": "none"}, "notes_on_the_results": {"notes": ["The bands have a gap of 3.06 eV, against a gap of 3.06 eV without spin–orbit coupling.", "Within 0.3 eV of their bottom, the conduction bands have minima at a point near k = (0.25, 0.53, 0) (2 valleys), at the zone-boundary point k = (0, 0, 0.5) (one valley, 0.11 eV higher), at a point near k = (0, 0.33, 0) (2 valleys, 0.12 eV higher), at a point near k = (0.18, 0.01, 0.5) (2 valleys, 0.20 eV higher) and further off at other points. Here k is in the reciprocal axes of the conventional cell. Valleys with a barrier of under 15 meV between them count as one. Where two bands cross, the interpolation can make the crossing look like a valley.", "The sums count the calculated bands' states within 1.2 eV of the band edges, with BoltzTraP2's limit on the Fermi function's argument (fd._FD_XMAX) set to 60. For the second set, our script finds the mean squared velocity at each energy in bins of 0.005 meV, on up to eight randomly shifted k-meshes.", "BoltzTraP2 interpolated the bands from 315 k-points that symmetry leaves distinct, and misses further points near the edges by about 2 meV. The crystal's lattice planes lie up to 8.2 Å apart, so each k-point near a band edge was put on a line of 16 across the zone, at right angles to those planes. As a check, the sums were repeated with lines of half as many, and with a Fourier series that is smoother from one line to the next, each time with other random shifts. That changes the given tables of Seebeck coefficients and conductivities by 3% or less, with a coefficient's size taken as at least 86 μV/K and at most 500.", "The highest power factor is sought among the dopings of 10¹⁷ to 10²¹ per cm³ that give the coefficient the carriers' own sign, and leave the Fermi level within 0.5 eV of the gap. At 600 and 900 K it is still rising at one of those limits."]}, "run_times": {"this_property": ["r²SCAN+SOC single point with band energies, 4 runs (26 atoms, 45 k-points): from 21 s (bands at 34 k-points) to 1.7 min (bands at 111 k-points) on 16 vCPUs, summing to 3.9 min.", "BoltzTraP2, band interpolation and Boltzmann transport, 3 runs (26 atoms, 24 bands): from 34 s (162 irreducible k-points) to 36 s (315 irreducible k-points) on 4 vCPUs (AMD EPYC), summing to 1.8 min.", "BoltzTraP2, band interpolation and search for valleys (26 atoms, 24 bands, 100 irreducible k-points): 2 s on 4 vCPUs (AMD EPYC).", "Together these used 70 vCPU-minutes."]}}